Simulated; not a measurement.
{"formula": "Sr2RhIr2", "space_group": "Immm", "property": "magnetic ground state among collinear orders", "method": {"name": "r²SCAN", "program": "dft", "known_error": "On metals with no moment on V to Ni or in an f shell in our tests, it told rightly whether a magnet has a net moment or is an antiferromagnet in 4 of 7, gave moments to 7 of 18 that have no magnetic order, and made weak magnets' moments several times too large. Its competing phases and elements may have used one too. Put on one zero, their energies agreed within 0.13 meV per atom in nine of ten, but about one magnetic run in fifty ended in another state."}, "notes": ["The moments are spins alone, and a site's is that within a sphere whose radius is about 0.4 of its atom's shortest bond.", "The values with spin–orbit coupling rest on a further run, with no atom moved and the spins started along c. All the others leave it out.", "The magnetic orders were compared without spin–orbit coupling, which is strong on Rh, and can change which is lowest.", "r²SCAN can give a metal moments that are too large, or that the real one lacks, and can choose the wrong order."], "caution": "Some of these results are doubtful; see the notes after them.", "values": {"magnetic_order": "antiferromagnetic", "kind_of_order_is_decided_in_this_method": true, "net_moment_μB_per_formula_unit": 0.0, "site_moments_μB": {"Rh": [0.39, -0.39], "Ir": [0.07, -0.07]}, "with_spin_orbit": {"sizes_of_spin_moments_μB": {"Rh": 0.38}}, "without_it_on_the_same_k_points": {"sizes_of_spin_moments_μB": {"Rh": 0.4}}, "list_of_orders": [{"order": "the ground state's order (spins opposed in none of the Rh–Rh pairs at 4.70 Å and all at 4.96 Å)", "energy_meV_per_magnetic_atom": -5.4}, {"order": "parallel spins", "energy_meV_per_magnetic_atom": 0}, {"order": "spins opposed in none of the Rh–Rh pairs at 4.70 Å, none at 4.96 Å and all of the Ir–Rh pairs at 5.00 Å", "energy_meV_per_magnetic_atom": 1.2}]}, "structure": {"cell": {"a": 4.705, "b": 4.959, "c": 9.701}, "sites": [["Sr", "4i", 0, 0, 0.3078], ["Rh", "2b", 0, 0.5, 0.5], ["Ir", "4g", 0, 0.2536, 0]], "relaxed_in": "r²SCAN", "starting_structure": "a calculated one from the Alexandria database"}, "ground_state": {"method": "r²SCAN", "program": "dft", "energy_above_hull_meV_per_atom": 13}, "notes_on_the_results": {"notes": ["By their coarse meshes of k-points, the list's energies can be several meV off.", "Spins are parallel out to 4.71 Å, and opposed in all of the Rh–Rh pairs at 4.96 Å and in half at 5.93 Å. The spins form alternating (011) layers, 4.4 Å apart.", "This is the lowest state found from seven collinear starts. The list's distances and energies, per Rh, are from rougher runs with fewer k-points, on the structure relaxed from parallel spins. With the two compared states relaxed and with the full k-points, this state lies 4.9 meV per Rh below parallel spins. The list leaves out further states, from +14.8 up."]}}